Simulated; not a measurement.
{"formula": "CaBi2ZrO6", "space_group": "R3", "property": "Seebeck coefficient against doping and temperature", "of": {"carriers": "holes"}, "method": {"name": "Boltzmann equation at a constant relaxation time, on r²SCAN's bands with spin–orbit coupling", "program": "The DFT code and BoltzTraP2 26.3.1", "known_error": "In our only tests with gaps over 1 eV in r²SCAN, on three oxides and TiCoSb, whose gaps reach 2.2 eV, it fell short of all 14 measured coefficients, typically by a third."}, "notes": ["BoltzTraP2 interpolated the bands from 206 k-points that symmetry leaves distinct, and misses further points near the edges by about 1 meV.", "Each mass is that of one parabolic band with as many holes and the same conductivity or Seebeck coefficient.", "The values without an axis are for grains of all orientations side by side.", "While one sign of carrier conducts, the coefficient depends on how the relaxation time changes with energy, and not on its length. The second set of values has scattering in proportion to the density of states, which in doped crystals missed measurements by more, nearly always falling short, and sometimes had the wrong sign.", "Doping only moves the Fermi level in the static crystal's bands, which is crude at 10²¹ per cm³. Phonon drag and polarons are left out, and whether the crystal can be so doped or so heated isn't calculated.", "The remaining notes are on the crystal's structure and ground state.", "With spin–orbit coupling a gap in r²SCAN is usually too narrow, so it needn't be nearer the real one than the gap without."], "caution": "Some of these results are doubtful; see the notes after them.", "values": {"net_doping_per_cm3": [1e+18, 1e+19, 1e+20, 1e+21], "seebeck_coefficient_microvolt_per_K": {"300 K": [780, 581, 384, 188], "600 K": [828, 630, 431, 232], "900 K": [862, 664, 466, 267]}, "seebeck_coefficient_with_scattering_by_density_of_states_microvolt_per_K": {"300 K": [730, 532, 335, 153], "600 K": [890, 691, 494, 307], "900 K": [940, 742, 544, 348]}, "seebeck_coefficient_by_axis_microvolt_per_K": {"a": {"300 K": [788, 589, 391, 196], "600 K": [829, 630, 432, 231], "900 K": [858, 659, 461, 262]}, "c": {"300 K": [764, 565, 367, 172], "600 K": [827, 628, 430, 232], "900 K": [873, 675, 476, 280]}}, "conductivity_over_relaxation_time_1e18_per_ohm_m_s": {"300 K": [0.003, 0.03, 0.3, 2.7], "600 K": [0.0017, 0.017, 0.17, 1.5], "900 K": [0.0013, 0.013, 0.13, 1.2]}, "conductivity_over_relaxation_time_by_axis_1e18_per_ohm_m_s": {"a": {"300 K": [0.0031, 0.031, 0.31, 2.8], "600 K": [0.0018, 0.018, 0.17, 1.6], "900 K": [0.0013, 0.013, 0.13, 1.3]}, "c": {"300 K": [0.003, 0.029, 0.29, 2.5], "600 K": [0.0015, 0.015, 0.15, 1.4], "900 K": [0.0012, 0.012, 0.12, 1.1]}}, "fermi_level_below_the_valence_band_top_eV": {"300 K": [-0.18, -0.12, -0.06, 0.0], "600 K": [-0.42, -0.3, -0.18, -0.06], "900 K": [-0.67, -0.49, -0.31, -0.12]}, "conductivity_mass_in_electron_masses": {"300 K": [9.3, 9.3, 9.4, 11], "600 K": [17, 17, 17, 18], "900 K": [22, 22, 22, 23]}, "seebeck_mass_in_electron_masses": {"300 K": [9.2, 9.2, 9.1, 8.7], "600 K": [6.7, 6.7, 6.6, 6.3], "900 K": [5.8, 5.8, 5.8, 5.6]}, "highest_power_factor_over_relaxation_time_1e10_W_per_m_K2_s": {"300 K": 9.4, "600 K": 8.3, "900 K": 8.7}, "doping_at_that_power_factor_per_cm3": {"300 K": 1e+21, "600 K": 1e+21, "900 K": 1e+21}, "seebeck_coefficient_at_that_power_factor_microvolt_per_K": {"300 K": 188, "600 K": 232, "900 K": 267}, "gap_of_these_bands_eV": 3.04}, "structure": {"cell": {"a": 5.932, "c": 14.879}, "sites": [["Ca", "3a", 0, 0, 0], ["Bi", "3a", 0, 0, 0.2172], ["Bi", "3a", 0, 0, 0.714], ["Zr", "3a", 0, 0, 0.5042], ["O", "9b", 0.0148, 0.4199, 0.7804], ["O", "9b", 0.0271, 0.7503, 0.6087]], "relaxed_in": "r²SCAN", "starting_structure": "a calculated one from the Alexandria database"}, "ground_state": {"method": "r²SCAN", "program": "dft", "energy_above_hull_meV_per_atom": 46, "magnetic_order": "none"}, "notes_on_the_results": {"notes": ["The holes are so heavy that they may hop rather than move in bands, which the calculation assumes.", "The bands have a gap of 3.04 eV, against a gap of 3.61 eV without spin–orbit coupling.", "Within 0.3 eV of their top, the valence bands have maxima at a point near k = (0.31, 0, 1.43) (one valley, in one spin–orbit branch), at a point near k = (0.32, −0.04, 1.49) (one valley, in one spin–orbit branch, 0.03 eV lower) and at the zone-boundary point k = (0, 0, 1.5) (one valley, 0.11 eV lower). Here k is in the reciprocal axes of the conventional cell. Valleys with a barrier of under 15 meV between them count as one. Where the coupling parts the spins, a valley that is named for a point may lie beside it.", "The highest power factor is sought among the dopings of 10¹⁷ to 10²¹ per cm³ that give the coefficient the carriers' own sign, and leave the Fermi level within 0.5 eV of the gap. At 300, 600 and 900 K it is still rising at one of those limits.", "The remaining notes are on the crystal's structure and ground state.", "Without spin–orbit coupling, a wide gap in r²SCAN of an oxide of Bi is typically within about 10% of the measured edge of absorption."]}, "run_times": {"this_property": ["r²SCAN+SOC single point with band energies, 3 runs (10 atoms, 4×4×4 k-mesh): from 9 s (bands at 7 k-points) to 40 s (bands at 183 k-points) on 16 vCPUs, summing to 61 s.", "BoltzTraP2, band interpolation and Boltzmann transport (10 atoms, 12 bands, 206 irreducible k-points): 6 s on 4 vCPUs (AMD EPYC).", "BoltzTraP2, band interpolation and search for valleys (10 atoms, 12 bands, 206 irreducible k-points): 3 s on 4 vCPUs (AMD EPYC).", "Together these used 17 vCPU-minutes."]}}